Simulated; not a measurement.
{"formula": "Pa2O5", "space_group": "C2/c", "property": "relaxed structure and formation energy", "method": {"name": "r²SCAN", "program": "dft", "known_error": "On compounds of Pa to Cm in our tests, with or without rVV10, it missed over 50 measured formation enthalpies by 0.07 to 0.08 eV per atom and 147 volumes by 2.2% on average. Its competing phases and elements may have used any of our builds. Put on one zero, their energies agreed within 0.13 meV per atom in nine of ten, but about one magnetic run in fifty ended in another state."}, "notes": ["A learned potential took the relaxation's first steps, and DFT finished it. No distortion of lower symmetry was looked for, except any that an order of spins or orbitals brings, so the crystal may be unstable against one.", "The values with spin–orbit coupling rest on a further run, with no atom moved. All the others leave it out. With Pa to Cm we haven't tested the coupling's effect on the formation energy against measurement, and it can differ much between functionals and between programs.", "The hull is built from a list of measured and predicted phases of these elements, in the same method. Most of those were relaxed by a learned potential and then loosely by DFT, which in a few left the potential's cell as it was.", "In our tests the cohesive energies of Th to Cm missed by up to 1 eV per atom.", "A label such as Pa1 counts that element's sites, in the structure's order.", "The formation energy is relative to tetragonal Pa and O₂ molecules.", "Few compounds of Pa have been made, so a missing competing phase is likelier than usual.", "Protactinium has no stable isotope, so this crystal is radioactive.", "Where empty 5f levels set the gap, that in r²SCAN can be far narrower than a hybrid functional's, and we haven't tested it against measurement.", "With spin–orbit coupling a gap in r²SCAN is usually too narrow, so it needn't be nearer the real one than the gap without."], "values": {"formation_energy_eV_per_atom": -3.802, "energy_above_hull_meV_per_atom": 46, "cohesive_energy_eV_per_atom": 7.65, "band_gap_eV": 3.14, "gap_is_direct": false, "least_direct_gap_eV": 3.23, "density_g_per_cm3": 7.79, "volume_Å3_per_atom": 16.51, "magnetic_order": "none", "formation_energy_with_spin_orbit_eV_per_atom": -3.829, "band_gap_with_spin_orbit_eV": 2.7, "least_direct_gap_with_spin_orbit_eV": 2.9, "dimensions_of_bonding": 3, "is_polar": false, "nearest_neighbours_Å": {"Pa–O": 2.01}, "neighbours": {"Pa1": "6 O (2 at 2.13, 2 at 2.17 and 2 at 2.20 Å) [PaO₆ octahedron, angles 78 to 102°]", "Pa2": "7 O (2 at 2.01 and 5 at 2.26 to 2.61 Å, the nearest two 177° apart) [distorted PaO₇ pentagonal bipyramid]", "O1": "3 Pa (2 at 2.17 and 1 at 2.38 Å)", "O2": "3 Pa (1 at 2.13, 1 at 2.26 and 1 at 2.61 Å, the nearest two 143° apart)", "O3": "2 Pa at 2.01 and 2.20 Å (176° apart)"}, "shortest_distances_of_other_pairs_Å": {"Pa–Pa": 3.77}, "lowest_mixture_of_other_formulas": [{"formula": "Pa12O29", "space_group": "C2/m", "share_of_atoms": 0.651, "formation_energy_eV_per_atom": -3.686, "structure_is_by_analogy": true}, {"formula": "Pa3O8", "space_group": "P-62m", "share_of_atoms": 0.349, "formation_energy_eV_per_atom": -3.559, "structure_is_by_analogy": true}], "energy_above_that_mixture_meV_per_atom": -160}, "measured": ["Measured on Pa2O5 (cubic fluorite-related, Fm-3m): density 11.14 g/cm³."], "structure": {"cell": {"a": 9.297, "b": 6.839, "c": 8.038, "beta": 115.24}, "sites": [["Pa", "4a", 0, 0, 0], ["Pa", "4e", 0, 0.4665, 0.25], ["O", "4e", 0, 0.1184, 0.25], ["O", "8f", 0.0085, 0.3069, 0.9591], ["O", "8f", 0.2392, 0.4735, 0.3643]], "relaxed_in": "r²SCAN", "before_relaxation": {"source": "a guess, made by putting other elements into another crystal's structure, and relaxing or resizing it with learned potentials", "space_group": "C2/c", "cell": {"a": 9.305, "b": 6.838, "c": 8.035, "beta": 115.47}, "sites": [["Pa", "4a", 0, 0, 0], ["Pa", "4e", 0, 0.4666, 0.25], ["O", "4e", 0, 0.1203, 0.25], ["O", "8f", 0.0075, 0.3086, 0.9577], ["O", "8f", 0.2409, 0.4733, 0.3669]]}}, "notes_on_the_results": {"notes": ["Through its 6 O, Pa1 shares edges with 2 Pa, and corners with 6 Pa (Pa–O–Pa 136 to 176°). Through its 7 O, Pa2 shares edges with 4 Pa, and corners with 4 Pa.", "The crystal lies 46 meV per atom above another structure of this formula, one from our own calculations in space group R-3m. That structure has a formation energy of −3.848 eV per atom and 13.6 Å³ per atom, and is listed with 7 atoms in its primitive cell. On its own mesh of k-points, that structure's gap is 3.3 eV in r²SCAN.", "The relaxed crystal is itself among the listed phases, one built by analogy.", "No moments survive from a start with parallel spins.", "The band gap is indirect, from Γ to the zone-boundary point k = (0.5, 0.5, 0). The least direct gap lies at Γ. Here k is in the reciprocal axes of the conventional cell."]}, "run_times": {"relaxation_and_ground_state": ["The learned potential PET-MAD, first guess at the structure, which DFT may not use (14 atoms): 12 s on 4 vCPUs (AMD EPYC).", "r²SCAN single point, 2 runs (14 atoms): 8 s (32 k-points) and 17 s (48 k-points, spin-polarised) on 4 vCPUs (AMD EPYC).", "r²SCAN single point (14 atoms, 192 k-points): 8 s on 16 vCPUs (AMD EPYC).", "r²SCAN relaxation (14 atoms, 48 k-points, 6 steps): 10 s on 16 vCPUs (AMD EPYC).", "r²SCAN single point with band energies (14 atoms, 45 k-points, bands at 107 k-points): 9 s on 16 vCPUs (AMD EPYC).", "r²SCAN single point with band energies, 2 runs (14 atoms, 45 k-points): 10 s (bands at 15 k-points) and 11 s (bands at 27 k-points) on 4 vCPUs (AMD EPYC).", "r²SCAN+SOC single point with band energies, 2 runs (14 atoms, 32 k-points): 10 s (bands at 11 k-points) and 16 s (with a search for the band edges over many further k-points) on 16 vCPUs (AMD EPYC).", "Together these used 18 vCPU-minutes."]}}